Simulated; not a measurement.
{"formula": "RaIrCl6", "space_group": "C2/c", "property": "refractive index and optical absorption", "method": {"name": "r²SCAN+rVV10 by independent particles, moved to HSE06's gap, without excitons, local fields, phonons or spin–orbit coupling", "program": "dft", "known_error": "We have no test on magnets, and in our tests on 54 other crystals with direct gaps over 1.2 eV, it missed the refractive index measured below the gap by 3% on average."}, "notes": ["Spin–orbit coupling, which is left out, may change the gap and this spectrum.", "The onsets share the error of HSE06's gap. In our one test on a magnet of a 4d or 5d metal HSE06's gap was about 2 eV wider than the measured one, and in 44 magnetic insulators of 3d metals it missed by 0.7 eV on average.", "The remaining notes are on the crystal's structure and ground state.", "Nearly all the compounds of Ra from which the hull is built are copies of like elements' compounds, so a missing competing phase is likelier than usual.", "Without a U, the gap in r²SCAN+rVV10 of a compound with moments on an open d shell can be several times too narrow.", "The magnetic orders were compared without spin–orbit coupling, which is strong on Ir, and can change which is lowest.", "r²SCAN+rVV10 can choose the wrong magnetic order, or give one to a crystal that really has none."], "caution": "Some of these results are doubtful; see the notes after them.", "structure": {"cell": {"a": 9.667, "b": 8.476, "c": 10.806, "beta": 92.35}, "sites": [["Ra", "4e", 0, 0.5191, 0.25], ["Ir", "4c", 0.25, 0.25, 0], ["Cl", "8f", 0.0228, 0.1886, 0.9491], ["Cl", "8f", 0.1958, 0.4824, 0.5064], ["Cl", "8f", 0.2065, 0.2189, 0.2123]], "relaxed_in": "r²SCAN+rVV10", "starting_structure": "a guess, made by putting other elements into another crystal's structure, with its cell estimated from like compounds, by learned potentials and a fit to DFT's volumes"}, "values": {"refractive_index_at_long_wavelengths": 2.22, "electronic_permittivity": 4.92, "refractive_index_at_589_nm": 2.18, "refractive_index_at_589_nm_by_polarisation": {"at 24° from c": 1.94, "along b": 2.23, "at 27° from a": 2.41}, "birefringence_at_long_wavelengths": 0.463, "birefringence_at_589_nm": 0.471, "abbe_number": null, "onset_of_direct_absorption_at_1_per_μm_eV": 1.34, "onset_above_band_gap_eV": 0.02, "onset_of_direct_absorption_at_10_per_μm_eV": 1.39, "direct_absorption_at_589_nm_per_μm": 20, "efficiency_of_an_ideal_solar_cell_0.5_μm_thick_by_direct_absorption_percent": 30.1}, "ground_state": {"method": "r²SCAN+rVV10", "program": "dft", "energy_above_hull_meV_per_atom": 0, "magnetic_order": "antiferromagnetic"}, "notes_on_the_results": {"notes": ["Every transition is moved up by 1.07 eV, which makes the least direct gap 1.32 eV, as in HSE06. That is also its band gap.", "The transition across r²SCAN+rVV10's least direct gap is forbidden or nearly so: its Kane energy 2|p|²/m is under 0.01 eV. No transition at that point up to 3.0 eV higher has a mean Kane energy of 1 eV. But absorption is strong just above that gap, so the transition across the least direct gap doesn't describe the edge.", "Some polarisation reaches 1 per μm at 1.33 eV, and at 1.43 eV all of them do, a spread of 0.09 eV. The first polarisation lies along a and the last along c, 87° apart.", "Up to 8 eV, the mean ε₂, smoothed by 0.1 eV, has 5 peaks, of which the lowest in energy and the most prominent are 5.5 at 1.5 eV, 2.5 at 2.7 eV, 3.9 at 5.5 eV and 5.1 at 7.3 eV.", "Light of 589 nm lies above the direct gap, so the index there is the real part of a complex one, which we haven't tested and which can change fast with the wavelength. The mean index rises by 0.2901 from 656 to 486 nm, for an Abbe number of 3.9, which doesn't count, since the crystal absorbs at or near those wavelengths.", "Sunlight (AM1.5G) offers 35.5 mA/cm² above the band gap of 1.32 eV, of which a film 500 nm thick on a mirror, with no reflection at its front, absorbs 32.1. With only the radiative loss of a perfect absorber with that gap, a film's efficiency would be 30.1%. That is as uncertain as the absorption near the edge.", "The shift exceeds the gap that it corrects, so the strength of the absorption near the edge is uncertain. Where that absorption is strong, the index is uncertain too, even at long wavelengths. In a magnet one shift for all transitions is crude, and those within an ion's own shell, which colour many such crystals, are missing. If p, d or f levels of Ir form a band edge, spin–orbit coupling mixes them, which can brighten a weak or forbidden transition, though not one that parity forbids, and can shrink the spread between polarisations.", "The remaining notes are on the crystal's structure and ground state.", "The crystal's relaxation moved far from the starting structure.", "The ground state's band edges weren't searched for again with spin–orbit coupling, so its gap with that may be too wide.", "Spin–orbit coupling takes the ground state's largest spin moment from 0.50 to 0.28 μB."]}, "run_times": {"this_property": ["HSE06 single point with band energies (64 atoms, 2 k-points, bands at 1 k-point, spin-polarised): 1.9 min on 32 vCPUs (Intel Xeon).", "r²SCAN+rVV10 single point with independent-particle optics, 2 runs (64 atoms, 54 k-points, spin-polarised): 6.2 min (1 k-point for the optics, 160 empty bands) and 7.3 h (393 empty bands, k·p interpolation between the k-points) on 32 vCPUs (Intel Xeon).", "Together these used 239 vCPU-hours."]}}